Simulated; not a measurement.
{"formula": "ScWN3", "space_group": "P2_1/m", "property": "point defect", "of": {"defect": "interstitial H"}, "method": {"name": "DD-RSH-CAM supercell at one k-point, with the atoms held where r²SCAN left them after a search in PBEsol, and corrected for its size", "program": "VASP 6.6.1, with our DFT code for the band gap and the permittivities, and pydefect 0.10.1 for the correction", "known_error": "Hydrogen's levels were 0.13 eV from measured ones on average in eight semiconductors."}, "notes": ["Charges from +1 to −1 were calculated, in a supercell of 80 atoms whose images lie 10.6 Å apart. There, at one mean-value k-point, away from Γ, VASP relaxed eleven defect structures with PBEsol, and then, with r²SCAN, the best at each charge that the defect held. A relaxation stops, often at its first step in the second functional, once it is predicted to gain under 4 meV more in the first or 8 meV in the second, and that gain is counted. One that runs out of steps may have up to 50 meV left. The size correction (after Kumagai and Oba) uses a static permittivity of 14 to 24 by axis.", "VASP then ran DD-RSH-CAM on three of the defect's structures and on the perfect cell, with the atoms held. Those are the states that were stable in r²SCAN or might become so, and the hybrid hasn't tested any other charge. The valence-band top is the perfect cell's highest level, moved by r²SCAN's step from its k-point to the true top, and the gap of 2.9 eV is DD-RSH-CAM's by our DFT code. These values leave out spin–orbit coupling, which hardly changes the ground state's gap. DD-RSH-CAM's share of exact exchange falls from 100% at short range to 13% at long range, which is the inverse of the crystal's electronic permittivity, and is half way between at 0.4 Å. Where a band edge is made of d levels whose shell isn't full, DD-RSH-CAM's gap can be far too wide: by 1 to 3 eV in the monoxides from MnO to NiO (Liu et al., 2020, J. Phys.: Condens. Matter 32, 015502). In our tests it is 0.7 eV too wide in TiO₂, whose shell is empty, and in LiCoO₂, whose cobalt has no moment, it is 6.5 eV where HSE06 gives 4.2.", "Only its likeliest places were calculated, so a lower one may have been missed. Only the nearest neighbours are listed, so longer bonds may be left out.", "The remaining notes are on the crystal's structure and ground state.", "The gap in r²SCAN is typically 20 to 30% too narrow, by our tests."], "caution": "Some of these results are doubtful; see the notes after them.", "structure": {"cell": {"a": 5.319, "b": 3.466, "c": 7.907, "beta": 107.91}, "sites": [["Sc", "2e", 0.0291, 0.25, 0.3276], ["W", "2e", 0.4823, 0.25, 0.8165], ["N", "2e", 0.2062, 0.25, 0.606], ["N", "2e", 0.6291, 0.25, 0.1129], ["N", "2e", 0.783, 0.25, 0.759]], "relaxed_in": "r²SCAN", "starting_structure": "a calculated one from the Open Quantum Materials Database"}, "values": {"host_band_gap_eV": 2.9, "stable_charges": [1, -1], "further_charges_may_be_stable": true, "transition_levels": [{"charges": "+1/-1", "above_valence_band_eV": 2.84, "below_conduction_band_eV": 0.06}]}, "ground_state": {"method": "r²SCAN", "program": "our DFT code", "energy_above_hull_meV_per_atom": 4, "magnetic_order": "none"}, "notes_on_the_results": {"notes": ["As the Fermi level rises through the gap, the defect's charge goes from +1 to −1. (+1/−1) lies 2.84 eV above the valence-band top and 0.06 eV below the conduction-band bottom. It takes more than one electron at once, but there the charge 0 lies 0.03 eV higher by a hydrogen-like estimate, so near that a negative U isn't shown.", "Counting from the valence-band top, the study from r²SCAN's energies, in HSE06's gap of 2.6 eV, has (+1/−1) at 2.49 eV. That puts (+1/−1) 0.09 eV below HSE06's conduction-band bottom.", "At a charge of +1, it has 1 N at 1.03 Å. At a charge of −1, it has 2 W at 1.95 to 2.00 Å, 1 Sc at 2.11 Å and 3 N at 2.24 to 2.32 Å.", "The level (+1/−1) lies so near the conduction-band bottom that the charge −1 may not be stable."]}, "run_times": {"this_property": ["Our DFT code, r²SCAN DFPT permittivity and Born charges with their ground state (10 atoms, 120 k-points, further k-points of its own for the field's response): 16 s on 16 vCPUs (AMD EPYC).", "Our DFT code, RPA@r²SCAN dielectric matrix at one q-point with its ground state (10 atoms, 4 k-points, 1,245 empty bands, 150 eV screening cutoff): 15 s on 16 vCPUs (AMD EPYC).", "Our DFT code, DD-RSH-CAM single point (10 atoms, 72 k-points): 45 s on 16 vCPUs (AMD EPYC).", "Our DFT code, DD-RSH-CAM's screened stand-in single point with band energies (10 atoms, 72 k-points, bands at 4 k-points): 67 s on 16 vCPUs (Intel Xeon).", "Our DFT code, r²SCAN single point (10 atoms, 72 k-points): 7 s on 4 vCPUs (AMD EPYC).", "Our DFT code, HSE06 single point with band energies (10 atoms, 72 k-points, bands at 4 k-points): 72 s on 16 vCPUs (AMD EPYC).", "Our DFT code, r²SCAN single point with band energies (10 atoms, 150 k-points, bands at 4 k-points): 8 s on 4 vCPUs (AMD EPYC).", "Our DFT code, r²SCAN DFPT Γ-point phonons, permittivity and Born charges with their ground state (10 atoms, 120 k-points, further k-points of its own for the field's response): 31 s on 16 vCPUs (AMD EPYC).", "pydefect, finite-size charge corrections, 14 runs: 2 to 4 s each on 4 vCPUs, summing to 35 s.", "Its runs, timed or not, include those on the perfect crystal, and the semilocal search for the defect's structures."]}}